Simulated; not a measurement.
{"formula": "SrMg2InSi", "space_group": "I4mm", "property": "orbital make-up of the electronic states", "method": {"name": "r²SCAN, with Löwdin's projections of the states", "program": "our DFT code", "known_error": "In our tests on 61 crystals, our DFT code and VASP agreed within 0.05 eV on a centre and 1 point on a share nine times in ten, but another choice of orbitals often changes a share by 10 to 60% of itself, and typically moves a centre by 0.1 eV, or by 0.3 for an early metal's d and 0.7 for a metal's p."}, "notes": ["Our DFT code projects the states on free atoms' orbitals, made orthogonal by Löwdin's method, and our own script averages over energy, so counts and shares are approximate.", "A shell's centre is the mean energy of the middle 80% of its filled states, over all its element's atoms, and its marks are the means around their 10% and 90% points. Its count includes its share of the bonds, so a formally empty shell has one too.", "Energies are from the Fermi level, and states are counted down to −17 eV. A shell may have gaps between its marks, so its centre is a mean and needn't be a level. Weight in a distant band can pull a mark far out, and the centre too.", "Densities of states are of both spins, and are converged to about 5%, except beside narrow peaks and in dips. Those at the Fermi level are averaged over about 0.1 eV, so beside a steep edge they take in its tail.", "The rest of the states lies in shells that aren't named, such as most elements' outer s, or in no orbital, as between the atoms. Most metals' empty p shells aren't projected on, so their neighbours' counts and shares take in part of that weight.", "The empty d shell of Sr is projected on for the shares, and not for the counts.", "The d shell of Sr is wide enough to take in part of the neighbours' states, so its weight at the Fermi level can be too high.", "These states are calculated without spin–orbit coupling, which would split In 5p."], "structure": {"cell": {"a": 4.553, "c": 12.11}, "sites": [["Sr", "2a", 0, 0, 0], ["Mg", "4b", 0, 0.5, 0.2347], ["In", "2a", 0, 0, 0.3859], ["Si", "2a", 0, 0, 0.6054]], "relaxed_in": "r²SCAN", "starting_structure": "a calculated one from the Open Quantum Materials Database"}, "values": {"filled_shells": {"In 5s": {"electrons_per_atom": 1.5, "centre_eV": -5.98, "lower_mark_eV": -8.3, "upper_mark_eV": -2.6}, "In 5p": {"electrons_per_atom": 3.3, "centre_eV": -2.1, "lower_mark_eV": -5.3, "upper_mark_eV": -0.5}, "Si 3p": {"electrons_per_atom": 4.0, "centre_eV": -2.47, "lower_mark_eV": -4.6, "upper_mark_eV": -1.2}}, "states_at_the_fermi_level_per_eV_per_atom": 0.23, "mean_states_per_eV_per_atom_in_ranges_from_the_fermi_level": {"−1.5 to 0 eV": 0.36, "−0.3 to 0 eV": 0.22, "0 to 0.3 eV": 0.28, "0 to 1.5 eV": 0.38}, "shares_at_the_fermi_level_percent": {"In 5p": 46, "Sr 4d": 23, "Si 3p": 12, "In 5s": 2, "the rest": 17}, "states_at_the_fermi_level_per_eV_per_atom_of_its_element": {"Sr 4d": 0.27, "In 5s": 0.024, "In 5p": 0.54, "Si 3p": 0.14}}, "ground_state": {"method": "r²SCAN", "program": "our DFT code", "energy_above_hull_meV_per_atom": 6, "magnetic_order": "none"}, "notes_on_the_results": {"notes": ["Within 1.5 eV of the Fermi level the density of states, per eV and atom and averaged over about 0.1 eV, is highest (0.78) at −1.45 eV. It stays above half of that from −2.68 to −1.07 eV, which reaches beyond those 1.5 eV. Within 1.5 eV of the Fermi level it is lowest (0.21) at −0.25 eV."]}, "run_times": {"this_property": ["Our DFT code, r²SCAN single point with density of states, 2 runs (5 atoms, 8×8×8 k-mesh, 16×16×16 k-mesh for the density of states): 14 to 16 s each on 16 vCPUs (AMD EPYC).", "Of these, the runs added for the analysis of the shells (methods run: r²SCAN) used 4.3 vCPU-minutes.", "Of these, the runs added for the analysis of the Fermi level (methods run: r²SCAN) used 3.7 vCPU-minutes.", "A calculation may also rest on runs that weren't added for it."]}}